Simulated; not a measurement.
{"formula": "Ca2Sn3O8", "space_group": "C2/m", "property": "relaxed structure and formation energy", "method": {"name": "r²SCAN", "program": "dft", "known_error": "On oxides and halides in our tests, it missed measured formation enthalpies by 0.07 eV per atom and volumes by 1% on average. Its competing phases and elements may have used any of our builds. Put on one zero, their energies agreed within 0.13 meV per atom in nine of ten, but about one magnetic run in fifty ended in another state."}, "notes": ["A learned potential took the relaxation's first steps, and DFT finished it. No distortion of lower symmetry was looked for, except any that an order of spins or orbitals brings, so the crystal may be unstable against one.", "The values with spin–orbit coupling rest on a further run, with no atom moved. All the others leave it out.", "The hull is built from a list of measured and predicted phases of these elements, in the same method. Most of those were relaxed by a learned potential and then loosely by DFT, which in a few left the potential's cell as it was.", "A label such as Sn1 counts that element's sites, in the structure's order.", "The formation energy is relative to fcc Ca, grey Sn and O₂ molecules.", "The relaxed crystal is itself among the listed phases, one from the Materials Project.", "The gap in r²SCAN is typically 20 to 30% too narrow, by our tests."], "values": {"formation_energy_eV_per_atom": -2.338, "energy_above_hull_meV_per_atom": 17, "cohesive_energy_eV_per_atom": 5.16, "band_gap_eV": 3.28, "gap_is_direct": false, "least_direct_gap_eV": 3.55, "density_g_per_cm3": 5.2, "volume_Å3_per_atom": 13.86, "magnetic_order": "none", "formation_energy_with_spin_orbit_eV_per_atom": -2.332, "band_gap_with_spin_orbit_eV": 3.28, "least_direct_gap_with_spin_orbit_eV": 3.55, "dimensions_of_bonding": 3, "is_polar": false, "nearest_neighbours_Å": {"Sn–O": 2.04, "Ca–O": 2.31}, "neighbours": {"Ca": "6 O at 2.31 to 2.49 Å [CaO₆ trigonal prism]", "Sn1": "6 O (4 at 2.07 and 2 at 2.10 Å) [SnO₆ octahedron, angles 83 to 97°]", "Sn2": "6 O (2 at 2.04, 2 at 2.06 and 2 at 2.16 Å) [SnO₆ octahedron, angles 79 to 98°]", "O1": "3 Sn (1 at 2.10 and 2 at 2.16 Å) and 1 Ca at 2.48 Å", "O2": "2 Sn at 2.04 Å (96° apart) and 1 Ca at 2.31 Å", "O3": "2 Sn at 2.06 and 2.07 Å (99° apart) and 2 Ca at 2.32 and 2.49 Å"}, "shortest_distances_of_other_pairs_Å": {"Sn–Sn": 3.02, "Ca–Sn": 3.49, "Ca–Ca": 3.75}, "lowest_mixture_of_other_formulas": [{"formula": "CaSnO3", "space_group": "Pnma", "share_of_atoms": 0.769, "formation_energy_eV_per_atom": -2.5, "structure_is_from": "the Materials Project"}, {"formula": "SnO2", "space_group": "P4_2/mnm", "share_of_atoms": 0.231, "formation_energy_eV_per_atom": -1.869, "structure_is_from": "the Materials Project"}], "energy_above_that_mixture_meV_per_atom": 17}, "structure": {"cell": {"a": 11.362, "b": 6.349, "c": 5.335, "beta": 110.6}, "sites": [["Ca", "4i", 0.2803, 0, 0.8453], ["Sn", "2a", 0, 0, 0], ["Sn", "4h", 0, 0.2619, 0.5], ["O", "4i", 0.1013, 0, 0.4136], ["O", "4i", 0.392, 0, 0.5585], ["O", "8j", 0.1089, 0.2206, 0.8972]], "relaxed_in": "r²SCAN", "before_relaxation": {"source": "a calculated one from the Materials Project", "space_group": "C2/m", "cell": {"a": 11.392, "b": 6.361, "c": 5.344, "beta": 110.69}, "sites": [["Ca", "4i", 0.2801, 0, 0.8446], ["Sn", "2a", 0, 0, 0], ["Sn", "4h", 0, 0.262, 0.5], ["O", "4i", 0.1012, 0, 0.4142], ["O", "4i", 0.3913, 0, 0.5562], ["O", "8j", 0.1087, 0.2206, 0.8977]]}}, "notes_on_the_results": {"notes": ["Through its 6 O, Ca shares edges with 2 Ca and 3 Sn, and corners with 7 Sn. Through its 6 O, Sn1 shares edges with 2 Ca and 4 Sn, and corners with 6 Ca. Through its 6 O, Sn2 shares edges with 2 Ca and 4 Sn, and corners with 4 Ca.", "Learned potentials relaxed some other structures of this formula and put them higher, and DFT didn't calculate them. The nearest is in space group P6_3mc, and is estimated to lie about 65 meV per atom higher.", "No moments survive from a start with parallel spins.", "The band gap is indirect, from a point near k = (0.05, 0.53, 0.19) to Γ. The least direct gap lies at Γ. Here k is in the reciprocal axes of the conventional cell."]}, "run_times": {"relaxation_and_ground_state": ["r²SCAN single point, 3 runs (13 atoms): from 5 s (32 k-points) to 12 s (216 k-points) on 4 vCPUs, summing to 24 s.", "r²SCAN relaxation (13 atoms, 60 k-points, 5 steps): 11 s on 4 vCPUs (Intel Xeon 6975P-C).", "r²SCAN single point with band energies, 3 runs (13 atoms, 60 k-points): from 7 s (bands at 15 k-points) to 18 s (bands at 111 k-points) on 4 vCPUs, summing to 35 s.", "r²SCAN+SOC single point with band energies (13 atoms, 32 k-points, bands at 13 k-points): 14 s on 4 vCPUs (AMD EPYC 9R45).", "Together these used 5.6 vCPU-minutes."]}}